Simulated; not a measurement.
{"series": "Guests put into the same voids of amorphous Ta₄₀W₃₅Si₂₅, in which only the guest changes", "guest": "K", "host": "amorphous Ta₄₀W₃₅Si₂₅", "what": "One extra K atom, put in turn into each cell's roomiest void and the roomiest that lies 4.5 Å or more from that, and the lowest way that was found out of the place in which it comes to rest. That can be the site of a host atom, which it has pushed away. These are single hops, often uphill or with neighbours moving too, and not a path across the film.", "method": "Plane-wave PAW DFT in our DFT code, in neutral cells at the host's own lattice, with a Gaussian smearing of 0.1 eV and no vibrational terms. r²SCAN relaxed the atoms to about 0.025 eV/Å, and ran climbing-image elastic bands to 0.06, at the one k-point (¼, ¼, ¼) and without the program's default test that a top has only one unstable direction. Its energies are single points with a search for lower electronic states, on a shifted 2×2×2 mesh, with a smooth cutoff centred on 510 eV, and are extrapolated to no smearing. PBEsol and RPBE have the same structures, scaled to the host's volume in that functional, with no relaxation or search of their own, so a very low barrier can come out negative. They start from r²SCAN's state, or for a foreign guest from V to Ni afresh, with a moment on it.", "search": "The learned potential PET-MAD-S 1.6 let the guest fall, up to six times, to any lower state that it found within 2 Å or behind a barrier under 0.3 eV. It then pulled it in up to 16 directions until it rested in a well 2 Å or more away, and relaxed up to six of those paths. r²SCAN ran up to four of the lowest. From r²SCAN's start, another learned potential then made bands to up to 32 points around the guest, and r²SCAN ran up to three of the lowest. Where r²SCAN met a lower start, both searches proposed again from there, for up to six rounds in all. r²SCAN's lowest band from the last start that moves the guest 1.8 Å or more is given, with any that ends in a well preferred.", "definitions": "The solution energy is the cell's with the guest, less the host's and that of an atom of the guest's element. Where the host relaxed to a lower state once the guest was taken out, that state is the reference (host_settled_by_eV). The barrier is the path's top over its start, and the top over the element is the sum of those two. Any settling of the glass along the path counts in its top and end. An element's reference is its crystal, relaxed in each functional: body-centred cubic K. A rate is (kT/h) exp(−barrier/kT), with that prefactor assumed, for a guest that is already at the start. It ignores the hop back, and so is no rate of diffusion. Neighbours lie within 0.45 Å of the sum of the two covalent radii. Charges and volumes are Bader's, and are null where the program warned of unstable basins at or beside the guest, and for Be, whose charges proved erratic. Moments are Hirshfeld's, and in a host that is otherwise no magnet a small one on the cell alone may be an artefact. atoms_near lists those within 3.6 Å of the guest, by their x, y and z from it in Å. band is at the one k-point, and gives each image's distance of the guest from its start in Å, and its energy in eV. Of the other bands, an unfinished one was usually stopped as too high, so its top is no saddle, and one to no well ends under 0.05 eV below its top. band's_warnings are the program's own codes. estimated_change_at_a_relaxed_volume_eV comes from the pressures and the bulk modulus, and isn't included in any value.", "lab_check": "This missed its check. It rests on three loose measurements of Cu's activation energy, with a mark of 25% on average. The last probably includes the energy of solution, and our mean top over the element is 58% under it. We found no value that we could use for amorphous Ta–N, Ta–Si–N, Ti–Si–N, W–N or a carbide. In 32 scored cases in metallic glasses the same barrier was on average 53% off, and too low in all. So these single hops' barriers and rates shouldn't be taken for those of long-range diffusion. No solution energy was checked.", "known_errors": "Sites differ, so in nitrides and carbides a case's mean solution energy has a standard error of about 0.24 eV (34% of its typical size), and its mean barrier one of 0.23 eV (18%). In other hosts those are 0.16 eV (26%) and 0.18 eV (16%). A missed path leaves a barrier too high, and a missed site leaves a solution energy too high and usually its barrier too low. A settling of the glass that no run exposed counts as binding, and leaves a solution energy too low. The later rounds of the search lowered the first round's top by over 0.1 eV in 161 of 791 voids. In 5% of hops the motion across the top is chiefly the host's, so the barrier of the guest's own step may differ. In 15 cases, a search twice as hard from another seed moved 90 solution energies by a mean of 0.24 eV (31% of their mean size): 22 down and 14 up by over 0.1 eV, and at worst by 2.0. It moved 88 barriers by a mean of 0.29 eV (22% of their mean size): 22 down and 24 up by over 0.1 eV, and at worst by 2.5. It moved those 15 cases' mean barriers by a mean of 0.16 eV (12% of their mean size). Going from the one k-point to the mesh moved 1309 barriers of voids and vacancies by a mean of 0.05 eV (5% of their mean size), and a 3×3×3 mesh then moved 16 voids' barriers by a mean of 0.02 eV (1% of their mean size). VASP's r²SCAN, on the same structures, differed from 23 barriers by a mean of 0.005 eV (0.5% of their mean size). The test of a top's order left 13 voids' barriers unchanged, 12 of them in metallic glasses. Three more, in trial cells of nitrides, gave no comparison, as the repeat found a lower start. No larger cell was tried.", "the_host": {"cells": "3 periodic cells with no surface, chosen from four or five for a low energy and no strong Bragg peak, though so small a cell can be partly ordered or demixed. Learned potentials quenched them from the melt (NEP89, under 1 GPa, at about 4 and 60 K/ps). The learned PET-MAD-S 1.6 annealed each briefly and kept whichever of 570 or more local disturbances, swaps of unlike atoms among them, lowered it, and r²SCAN relaxed it to about zero stress. Such a glass can still settle further, and a deposited film can be more porous, less pure or crystalline.", "atoms_in_a_cell": {"Si": 25, "Ta": 40, "W": 35}, "in_r²SCAN_without_spin": {"density_g_cm3": 14.7, "one_cell's_rough_bulk_modulus_GPa": 240, "states_at_the_Fermi_level_per_eV_and_atom": 0.52, "mean_Bader_charges_e": {"Si": -0.92, "Ta": 0.78, "W": -0.23}}}, "over_the_voids": {"solution_energy_eV": {"count": 6, "mean": {"r²SCAN": 5.95, "PBEsol": 5.76, "RPBE": 6.11}, "r²SCAN's_range": [4.78, 6.93], "r²SCAN's_standard_error": 0.36, "methods'_agreement_beyond_0.05_eV": {"on_each_member's_sign": {"agree": 6, "disagree": 0}, "on_each_pair's_order": {"agree": 14, "disagree": 0, "too_close_to_tell": 1}}}, "barrier_eV": {"count": 6, "mean": {"r²SCAN": 1.86, "PBEsol": 1.8, "RPBE": 1.74}, "r²SCAN's_range": [0.57, 3.2], "r²SCAN's_standard_error": 0.38, "methods'_agreement_beyond_0.05_eV": {"on_each_member's_sign": {"agree": 6, "disagree": 0}, "on_each_pair's_order": {"agree": 14, "disagree": 0, "too_close_to_tell": 1}}}, "top_over_the_element_eV": {"count": 6, "mean": {"r²SCAN": 7.81, "PBEsol": 7.55, "RPBE": 7.85}, "r²SCAN's_range": [7.32, 8.8], "r²SCAN's_standard_error": 0.22, "methods'_agreement_beyond_0.05_eV": {"on_each_member's_sign": {"agree": 6, "disagree": 0}, "on_each_pair's_order": {"agree": 12, "disagree": 2, "too_close_to_tell": 1}}}}, "voids": [{"cell": 1, "solution_energy_eV": {"r²SCAN": 4.78, "PBEsol": 4.82, "RPBE": 5.02}, "barrier_eV": {"r²SCAN": 3.2, "PBEsol": 2.9, "RPBE": 2.95}, "top_over_the_element_eV": {"r²SCAN": 7.99, "PBEsol": 7.72, "RPBE": 7.97}, "end_over_start_eV": {"r²SCAN": 3.02, "PBEsol": 2.6, "RPBE": 2.82}, "log10_of_the_hop's_rate_per_s": {"100 °C": {"r²SCAN": -30.4, "PBEsol": -26.3, "RPBE": -27.0, "spread": 4.1}, "400 °C": {"r²SCAN": -10.8, "PBEsol": -8.6, "RPBE": -9.0, "spread": 2.2}}, "in_r²SCAN": {"start's_distance_from_the_void_Å": 1.9, "at_the_start": {"neighbours": {"Si": {"count": 5, "shortest_Å": 2.7, "mean_Å": 3.07}, "Ta": {"count": 6, "shortest_Å": 2.7, "mean_Å": 3.3}, "W": {"count": 8, "shortest_Å": 3.28, "mean_Å": 3.74}}, "charge_e": 0.55, "volume_Å³": 14.6, "moment_μB": 0.0, "atoms_near": "Si -2.48 -0.57 -0.90; Ta 2.34 1.34 -0.07; Ta -1.09 1.66 2.05; Si 1.46 -1.85 -1.95; Si -0.94 -2.62 1.33; Si 2.77 -1.34 0.32; Ta -1.04 -2.62 -1.58; W 1.32 -1.85 2.37; W -2.54 1.85 -1.08; Si 0.69 3.20 -0.94; Ta 1.24 0.47 -3.15; W 1.65 0.70 3.10"}, "host_atoms_displaced_over_1_Å_at_the_start": {"Si": 2, "Ta": 1}, "rise_in_the_cell's_pressure_on_insertion_GPa": 4.5, "estimated_change_at_a_relaxed_volume_eV": {"solution_energy": -0.43, "barrier": 0.06}, "at_the_top": {"neighbours": {"Si": {"count": 3, "shortest_Å": 2.59, "mean_Å": 2.82}, "Ta": {"count": 7, "shortest_Å": 2.61, "mean_Å": 3.39}, "W": {"count": 5, "shortest_Å": 2.8, "mean_Å": 3.24}}, "charge_e": 0.39, "volume_Å³": 13.2, "moment_μB": 0.0, "atoms_near": "Si 1.15 2.17 -0.82; Ta 2.49 -0.78 0.03; Ta -0.89 -1.60 1.97; Si -1.23 -2.32 -0.82; W -2.58 -0.31 -1.03; W 1.14 1.18 2.29; Ta -1.55 2.54 -0.55; Si -2.74 0.93 1.22; W -0.89 0.34 -3.00; W -1.19 2.54 2.19; Ta 1.22 -1.60 -2.94"}, "moving_most_across_the_top": "Si, 2.7 Å from the guest", "at_the_end": {"neighbours": {"Si": {"count": 3, "shortest_Å": 2.65, "mean_Å": 2.84}, "Ta": {"count": 6, "shortest_Å": 2.51, "mean_Å": 3.34}, "W": {"count": 6, "shortest_Å": 2.59, "mean_Å": 3.14}}, "charge_e": 0.35, "volume_Å³": 12.5, "moment_μB": 0.0}, "jump_Å": 2.87, "neighbours_left_behind": 11, "other_atoms_that_moved_over_1_Å": ["Si 2.1", "Ta 1.5", "Si 1.1"], "band": [[0.0, 0.0], [0.2, 0.05], [0.6, 0.15], [0.8, 0.36], [1.2, 1.07], [1.7, 2.22], [2.0, 3.34], [2.4, 2.84], [2.4, 2.88], [2.6, 2.87], [2.9, 3.03]], "band's_warnings": ["neb_end_point"], "other_bands'_tops_eV": ["3.34"], "proposed_paths_that_gave_no_band": 1, "moved_with_spin": false, "rise_in_the_cell's_pressure_from_start_to_top_GPa": -0.33}}, {"cell": 1, "took_the_site_of_a_host_atom": "Si", "solution_energy_eV": {"r²SCAN": 5.11, "PBEsol": 5.06, "RPBE": 5.31}, "barrier_eV": {"r²SCAN": 2.43, "PBEsol": 2.4, "RPBE": 2.23}, "top_over_the_element_eV": {"r²SCAN": 7.54, "PBEsol": 7.46, "RPBE": 7.54}, "end_over_start_eV": {"r²SCAN": 0.71, "PBEsol": 0.71, "RPBE": 0.64}, "log10_of_the_hop's_rate_per_s": {"100 °C": {"r²SCAN": -19.9, "PBEsol": -19.5, "RPBE": -17.3, "spread": 2.6}, "400 °C": {"r²SCAN": -5.0, "PBEsol": -4.8, "RPBE": -3.6, "spread": 1.4}}, "in_r²SCAN": {"start's_distance_from_the_void_Å": 4.0, "at_the_start": {"neighbours": {"Si": {"count": 5, "shortest_Å": 2.73, "mean_Å": 3.06}, "Ta": {"count": 6, "shortest_Å": 2.57, "mean_Å": 3.28}, "W": {"count": 6, "shortest_Å": 3.23, "mean_Å": 3.61}}, "charge_e": 0.53, "volume_Å³": 14.4, "moment_μB": 0.0, "atoms_near": "Ta 2.29 1.12 0.28; Si -2.52 -0.86 -0.61; Si -0.98 -2.48 1.14; Ta -1.20 1.17 2.41; Si 1.44 -2.15 -1.66; Ta 1.23 0.14 -2.87; Si 2.70 -1.58 0.75; W -2.68 1.57 -0.88; Si 0.79 3.22 -0.45; Ta -1.06 -2.87 -1.40; W -0.86 2.10 -2.66; W 1.06 -2.13 2.69"}, "host_atoms_displaced_over_1_Å_at_the_start": {"Si": 1, "Ta": 1}, "rise_in_the_cell's_pressure_on_insertion_GPa": 4.26, "estimated_change_at_a_relaxed_volume_eV": {"solution_energy": -0.38, "barrier": -0.15}, "at_the_top": {"neighbours": {"Si": {"count": 3, "shortest_Å": 2.75, "mean_Å": 3.05}, "Ta": {"count": 4, "shortest_Å": 2.52, "mean_Å": 3.2}, "W": {"count": 8, "shortest_Å": 2.96, "mean_Å": 3.29}}, "charge_e": 0.53, "volume_Å³": 14.1, "moment_μB": 0.0, "atoms_near": "Ta 0.27 2.09 -1.38; Si -0.06 -2.68 -0.63; Si -1.52 -0.75 -2.42; W -2.20 -0.10 1.98; W 2.56 0.25 1.70; W 0.56 -0.93 3.00; W 2.01 -2.30 0.95; W -3.15 0.35 -0.52; Ta 0.35 1.78 2.76; W 1.94 2.74 0.57; Si -2.13 2.66 -0.60; W -2.53 -2.23 -0.79; Ta -1.30 -2.79 1.59; Ta 2.96 1.05 -1.57"}, "moving_most_across_the_top": "Ta, 2.5 Å from the guest", "at_the_end": {"neighbours": {"Si": {"count": 3, "shortest_Å": 3.0, "mean_Å": 3.04}, "Ta": {"count": 5, "shortest_Å": 2.76, "mean_Å": 3.42}, "W": {"count": 9, "shortest_Å": 2.96, "mean_Å": 3.33}}, "charge_e": 0.56, "volume_Å³": 14.2, "moment_μB": 0.0}, "jump_Å": 2.09, "neighbours_left_behind": 9, "other_atoms_that_moved_over_1_Å": ["Ta 3.4"], "band": [[0.0, 0.0], [0.1, 0.02], [0.1, 0.62], [0.3, 0.91], [0.8, 1.66], [1.1, 2.0], [1.7, 2.32], [2.0, 2.51], [2.1, 2.31], [2.1, 1.24], [2.1, 0.87]], "other_bands'_tops_eV": ["3.12 (unfinished)"], "moved_with_spin": false, "rise_in_the_cell's_pressure_from_start_to_top_GPa": 0.79}}, {"cell": 2, "solution_energy_eV": {"r²SCAN": 6.93, "PBEsol": 6.59, "RPBE": 7.07}, "barrier_eV": {"r²SCAN": 1.87, "PBEsol": 1.74, "RPBE": 1.76}, "top_over_the_element_eV": {"r²SCAN": 8.8, "PBEsol": 8.33, "RPBE": 8.83}, "end_over_start_eV": {"r²SCAN": -0.06, "PBEsol": 0.08, "RPBE": -0.2}, "log10_of_the_hop's_rate_per_s": {"100 °C": {"r²SCAN": -12.4, "PBEsol": -10.6, "RPBE": -10.9, "spread": 1.8}, "400 °C": {"r²SCAN": -0.9, "PBEsol": 0.1, "RPBE": 0.0, "spread": 1.0}}, "in_r²SCAN": {"start's_distance_from_the_void_Å": 0.7, "at_the_start": {"neighbours": {"Si": {"count": 4, "shortest_Å": 2.68, "mean_Å": 2.87}, "Ta": {"count": 7, "shortest_Å": 2.54, "mean_Å": 3.24}, "W": {"count": 5, "shortest_Å": 3.02, "mean_Å": 3.27}}, "charge_e": 0.36, "volume_Å³": 12.3, "moment_μB": 0.0}, "host_atoms_displaced_over_1_Å_at_the_start": {}, "rise_in_the_cell's_pressure_on_insertion_GPa": 3.23, "estimated_change_at_a_relaxed_volume_eV": {"solution_energy": -0.22, "barrier": -0.02}, "at_the_top": {"neighbours": {"Si": {"count": 4, "shortest_Å": 2.63, "mean_Å": 2.75}, "Ta": {"count": 7, "shortest_Å": 2.39, "mean_Å": 3.16}, "W": {"count": 4, "shortest_Å": 2.64, "mean_Å": 3.19}}, "charge_e": 0.3, "volume_Å³": 11.9, "moment_μB": 0.0, "atoms_near": "Ta -2.24 -0.63 0.58; Ta 0.55 2.46 0.00; Si -0.01 0.63 2.56; W 0.41 -2.46 0.86; Si 2.22 0.66 -1.30; Si 1.08 -1.80 -1.70; Ta -0.01 0.35 -2.82; Si -2.19 1.73 -1.12; W 2.88 -1.49 0.12; W -1.28 -2.80 -1.28; Ta 2.88 1.18 1.23; Ta -2.04 2.17 1.55; W -2.57 -0.47 -2.41"}, "moving_most_across_the_top": "Si, 2.6 Å from the guest", "at_the_end": {"neighbours": {"Si": {"count": 4, "shortest_Å": 2.56, "mean_Å": 3.06}, "Ta": {"count": 8, "shortest_Å": 2.61, "mean_Å": 3.29}, "W": {"count": 4, "shortest_Å": 3.13, "mean_Å": 3.28}}, "charge_e": 0.48, "volume_Å³": 13.6, "moment_μB": 0.0}, "jump_Å": 3.61, "neighbours_left_behind": 11, "other_atoms_that_moved_over_1_Å": ["Si 1.9", "Ta 1.5"], "band": [[0.0, 0.0], [0.4, 0.21], [1.1, 0.82], [1.7, 1.19], [2.3, 1.59], [2.7, 1.78], [3.1, 1.85], [3.3, 1.36], [3.6, 0.51], [3.8, 0.15], [3.6, -0.1]], "other_bands'_tops_eV": ["1.88", "1.91", "1.93", "2.71 (unfinished)"], "moved_with_spin": false, "rise_in_the_cell's_pressure_from_start_to_top_GPa": 0.14}}, {"cell": 2, "solution_energy_eV": {"r²SCAN": 6.75, "PBEsol": 6.63, "RPBE": 6.8}, "barrier_eV": {"r²SCAN": 0.57, "PBEsol": 0.45, "RPBE": 0.61}, "top_over_the_element_eV": {"r²SCAN": 7.32, "PBEsol": 7.08, "RPBE": 7.41}, "end_over_start_eV": {"r²SCAN": 0.24, "PBEsol": 0.12, "RPBE": 0.32}, "log10_of_the_hop's_rate_per_s": {"100 °C": {"r²SCAN": 5.2, "PBEsol": 6.8, "RPBE": 4.6, "spread": 2.2}, "400 °C": {"r²SCAN": 8.9, "PBEsol": 9.8, "RPBE": 8.6, "spread": 1.2}}, "in_r²SCAN": {"start's_distance_from_the_void_Å": 3.1, "at_the_start": {"neighbours": {"Si": {"count": 4, "shortest_Å": 2.61, "mean_Å": 2.9}, "Ta": {"count": 11, "shortest_Å": 2.75, "mean_Å": 3.42}, "W": {"count": 3, "shortest_Å": 2.71, "mean_Å": 3.56}}, "charge_e": 0.48, "volume_Å³": 13.5, "moment_μB": 0.0, "atoms_near": "Si -2.56 0.08 0.48; W 1.29 -1.40 -1.94; Ta -1.03 1.25 2.22; Ta 0.91 2.35 -1.41; Si 0.32 -2.10 2.02; Ta 2.49 -1.30 0.90; Si 2.76 0.73 -0.80; Si -0.24 0.51 -3.04; Ta -1.82 2.72 -0.21; Ta 0.56 -3.31 -0.23; Ta 2.40 1.91 1.52; Ta -2.68 -2.38 -0.06"}, "host_atoms_displaced_over_1_Å_at_the_start": {"Si": 2, "Ta": 2, "W": 1}, "rise_in_the_cell's_pressure_on_insertion_GPa": 4.52, "estimated_change_at_a_relaxed_volume_eV": {"solution_energy": -0.43, "barrier": 0.07}, "at_the_top": {"neighbours": {"Si": {"count": 5, "shortest_Å": 2.63, "mean_Å": 3.07}, "Ta": {"count": 10, "shortest_Å": 2.6, "mean_Å": 3.45}, "W": {"count": 2, "shortest_Å": 2.5, "mean_Å": 3.1}}, "charge_e": 0.41, "volume_Å³": 13.3, "moment_μB": 0.0, "atoms_near": "W 2.29 0.33 -0.94; Ta -2.22 -0.73 1.13; Si -1.61 1.86 0.91; Ta 1.76 -1.88 0.95; Ta -1.43 0.11 -2.49; Si 0.97 -0.38 2.90; Si 0.49 2.06 -2.25; Si 1.28 -1.86 -2.12; Ta 0.46 2.46 2.35; Si -2.69 -1.82 -1.21; Ta 2.97 0.77 1.70; Ta -0.57 -3.41 -0.65"}, "moving_most_across_the_top": "Si, 2.6 Å from the guest", "at_the_end": {"neighbours": {"Si": {"count": 5, "shortest_Å": 2.68, "mean_Å": 3.03}, "Ta": {"count": 10, "shortest_Å": 2.63, "mean_Å": 3.47}, "W": {"count": 3, "shortest_Å": 2.49, "mean_Å": 3.48}}, "charge_e": 0.39, "volume_Å³": 13.2, "moment_μB": 0.0}, "jump_Å": 2.33, "neighbours_left_behind": 7, "other_atoms_that_moved_over_1_Å": ["Si 1.2", "Ta 1.2", "Si 1.0"], "band": [[0.0, 0.0], [0.5, 0.18], [1.0, 0.31], [1.5, 0.19], [1.6, 0.11], [1.9, 0.25], [2.0, 0.51], [2.1, 0.34], [2.3, 0.24]], "moved_with_spin": false, "rise_in_the_cell's_pressure_from_start_to_top_GPa": -0.39}}, {"cell": 3, "solution_energy_eV": {"r²SCAN": 5.7, "PBEsol": 5.38, "RPBE": 5.91}, "barrier_eV": {"r²SCAN": 1.88, "PBEsol": 1.9, "RPBE": 1.81}, "top_over_the_element_eV": {"r²SCAN": 7.57, "PBEsol": 7.29, "RPBE": 7.72}, "end_over_start_eV": {"r²SCAN": 1.22, "PBEsol": 1.31, "RPBE": 1.23}, "log10_of_the_hop's_rate_per_s": {"100 °C": {"r²SCAN": -12.5, "PBEsol": -12.8, "RPBE": -11.5, "spread": 1.3}, "400 °C": {"r²SCAN": -0.9, "PBEsol": -1.1, "RPBE": -0.4, "spread": 0.7}}, "in_r²SCAN": {"start's_distance_from_the_void_Å": 0.8, "at_the_start": {"neighbours": {"Si": {"count": 5, "shortest_Å": 2.85, "mean_Å": 3.01}, "Ta": {"count": 6, "shortest_Å": 2.51, "mean_Å": 2.93}, "W": {"count": 4, "shortest_Å": 3.33, "mean_Å": 3.69}}, "charge_e": 0.41, "volume_Å³": 13.2, "moment_μB": 0.0, "atoms_near": "Ta -2.33 0.77 -0.55; Ta 1.01 -1.81 1.52; Ta 1.39 0.66 -2.28; Si 1.68 2.30 -0.10; Si -1.02 -0.53 2.72; Si -1.54 -1.37 -2.24; Si 2.37 0.40 1.89; Ta 0.18 1.91 2.40; Si -0.68 2.69 -1.54; Ta 1.15 -2.52 -1.61; W 3.15 -1.01 -0.31; Ta -1.96 -2.60 1.14"}, "host_atoms_displaced_over_1_Å_at_the_start": {}, "rise_in_the_cell's_pressure_on_insertion_GPa": 3.13, "estimated_change_at_a_relaxed_volume_eV": {"solution_energy": -0.21, "barrier": -0.06}, "at_the_top": {"neighbours": {"Si": {"count": 2, "shortest_Å": 2.7, "mean_Å": 2.79}, "Ta": {"count": 9, "shortest_Å": 2.41, "mean_Å": 3.1}, "W": {"count": 4, "shortest_Å": 3.04, "mean_Å": 3.7}}, "charge_e": 0.31, "volume_Å³": 12.9, "moment_μB": 0.0}, "moving_most_across_the_top": "Ta, 2.4 Å from the guest", "at_the_end": {"neighbours": {"Si": {"count": 2, "shortest_Å": 2.85, "mean_Å": 2.9}, "Ta": {"count": 9, "shortest_Å": 2.48, "mean_Å": 3.22}, "W": {"count": 5, "shortest_Å": 2.93, "mean_Å": 3.54}}, "charge_e": 0.39, "volume_Å³": 13.3, "moment_μB": 0.0}, "jump_Å": 2.05, "neighbours_left_behind": 5, "other_atoms_that_moved_over_1_Å": ["Ta 2.0"], "band": [[0.0, 0.0], [0.2, 0.16], [0.5, 0.39], [1.1, 0.86], [1.5, 1.32], [1.7, 1.8], [1.7, 1.6], [1.9, 1.24], [2.0, 1.14]], "other_bands'_tops_eV": ["1.80"], "moved_with_spin": false, "rise_in_the_cell's_pressure_from_start_to_top_GPa": 0.42}}, {"cell": 3, "solution_energy_eV": {"r²SCAN": 6.42, "PBEsol": 6.06, "RPBE": 6.55}, "barrier_eV": {"r²SCAN": 1.2, "PBEsol": 1.39, "RPBE": 1.08}, "top_over_the_element_eV": {"r²SCAN": 7.62, "PBEsol": 7.44, "RPBE": 7.64}, "end_over_start_eV": {"r²SCAN": 0.45, "PBEsol": 0.66, "RPBE": 0.29}, "log10_of_the_hop's_rate_per_s": {"100 °C": {"r²SCAN": -3.3, "PBEsol": -5.8, "RPBE": -1.7, "spread": 4.1}, "400 °C": {"r²SCAN": 4.2, "PBEsol": 2.8, "RPBE": 5.0, "spread": 2.2}}, "in_r²SCAN": {"start's_distance_from_the_void_Å": 0.7, "at_the_start": {"neighbours": {"Si": {"count": 4, "shortest_Å": 2.69, "mean_Å": 2.88}, "Ta": {"count": 9, "shortest_Å": 2.55, "mean_Å": 3.48}, "W": {"count": 5, "shortest_Å": 2.76, "mean_Å": 3.39}}, "charge_e": 0.41, "volume_Å³": 12.8, "moment_μB": 0.0, "atoms_near": "Ta -1.24 -0.57 2.16; Si 1.58 -0.82 -2.02; Ta 0.31 1.47 -2.27; W -0.91 2.41 0.99; W -1.20 -1.29 -2.16; Si 1.31 -0.47 2.44; Si 1.60 1.83 1.57; Ta 2.02 -2.29 0.58; Si -2.77 -1.46 -0.04; W 2.91 1.25 -1.02; Ta -3.20 0.99 -0.06; Ta -0.88 -3.27 -0.15"}, "host_atoms_displaced_over_1_Å_at_the_start": {"Si": 1}, "rise_in_the_cell's_pressure_on_insertion_GPa": 3.42, "estimated_change_at_a_relaxed_volume_eV": {"solution_energy": -0.25, "barrier": -0.23}, "at_the_top": {"neighbours": {"Si": {"count": 5, "shortest_Å": 2.82, "mean_Å": 3.19}, "Ta": {"count": 8, "shortest_Å": 2.66, "mean_Å": 3.28}, "W": {"count": 4, "shortest_Å": 2.72, "mean_Å": 3.44}}, "charge_e": 0.44, "volume_Å³": 13.4, "moment_μB": 0.0, "atoms_near": "Ta -0.50 2.16 1.47; W -0.98 1.03 -2.31; Ta 2.78 -0.03 0.29; Si -2.72 0.53 -0.50; Ta -1.41 -2.37 -0.66; Ta 1.14 -0.87 2.53; Si 1.81 1.29 -2.07; W 1.90 -1.37 -2.07; Si -0.50 -2.80 1.71; Ta -2.72 -1.22 1.50; Si 1.99 1.88 2.00; Si -1.12 0.22 3.21; Ta 1.74 -2.97 0.28"}, "moving_most_across_the_top": "Ta, 2.8 Å from the guest", "at_the_end": {"neighbours": {"Si": {"count": 3, "shortest_Å": 2.82, "mean_Å": 3.01}, "Ta": {"count": 8, "shortest_Å": 3.0, "mean_Å": 3.2}, "W": {"count": 3, "shortest_Å": 2.74, "mean_Å": 3.04}}, "charge_e": 0.49, "volume_Å³": 13.7, "moment_μB": 0.0}, "jump_Å": 2.82, "neighbours_left_behind": 10, "other_atoms_that_moved_over_1_Å": ["Ta 2.5", "W 1.6", "Ta 1.2", "Si 1.1"], "band": [[0.0, 0.0], [0.4, 0.14], [0.7, 0.42], [1.0, 0.84], [1.2, 0.77], [1.6, 0.62], [1.9, 1.03], [2.2], [2.5, 1.26], [2.7, 0.89], [2.8, 0.68]], "other_bands'_tops_eV": ["1.89 (unfinished)"], "moved_with_spin": false, "rise_in_the_cell's_pressure_from_start_to_top_GPa": 1.32}}], "run_times": ["a search for paths on the learned potential PET-MAD-S 1.6 (101 atoms): 6,623 s on 16 vCPUs (AMD EPYC).", "r²SCAN relaxations and elastic bands in our DFT code, for a guest in a void, 8 runs (101 atoms): 39 to 110 s each on one H100.", "searches for saddles and their ends with a learned potential, and not DFT, 6 runs (101 atoms): 7 to 16 s each on one shared H100.", "searches for lower electronic states, and single points in r²SCAN, PBEsol and RPBE, in our DFT code, 7 runs (100 to 101 atoms): 45 to 126 s each on one H100.", "r²SCAN relaxation of an element's crystal in our DFT code (1 atoms): 8 s on 8 vCPUs (AMD EPYC).", "PBEsol relaxation of an element's crystal in our DFT code (1 atoms): 7 s on 8 vCPUs (AMD EPYC).", "RPBE relaxation of an element's crystal in our DFT code (1 atoms): 8 s on 8 vCPUs (AMD EPYC).", "searches for lower electronic states, and single points in r²SCAN, PBEsol and RPBE, in our DFT code, 2 runs (100 atoms): 38 to 43 s each on one H200."]}